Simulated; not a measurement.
{"formula": "Ti2Cu3Al3", "space_group": "Pmmm", "property": "magnetic ground state among collinear orders", "method": {"name": "r²SCAN", "program": "dft", "known_error": "On metals with no moment on V to Ni or in an f shell in our tests, it told rightly whether a magnet has a net moment or is an antiferromagnet in 4 of 7, gave moments to 7 of 18 that have no magnetic order, and made weak magnets' moments several times too large. Its competing phases and elements may have used any of our builds. Put on one zero, their energies agreed within 0.13 meV per atom in nine of ten, but about one magnetic run in fifty ended in another state."}, "notes": ["The moments are spins alone, and a site's is that within a sphere whose radius is about 0.4 of its atom's shortest bond.", "A label such as Cu2 counts that element's sites, in the structure's order."], "caution": "Some of these results are doubtful; see the notes after them.", "structure": {"cell": {"a": 3.834, "b": 3.909, "c": 7.531}, "sites": [["Ti", "2q", 0, 0, 0.2492], ["Cu", "1b", 0.5, 0, 0], ["Cu", "2t", 0.5, 0.5, 0.2498], ["Al", "1d", 0.5, 0, 0.5], ["Al", "1e", 0, 0.5, 0], ["Al", "1g", 0, 0.5, 0.5]], "relaxed_in": "r²SCAN", "starting_structure": "a calculated one from the Alexandria database"}, "values": {"magnetic_order": "antiferromagnetic", "kind_of_order_is_decided_in_this_method": false, "net_moment_μB_per_formula_unit": 0.0, "site_moments_μB": {"Ti": [0.27, -0.27], "Cu2": [0.03, -0.03]}, "list_of_orders": [{"order": "the ground state's order (spins opposed in all of the Ti–Ti pairs at 3.75 Å)", "energy_meV_per_magnetic_atom": -1.0}, {"order": "no moments", "energy_meV_per_magnetic_atom": 0}]}, "ground_state": {"method": "r²SCAN", "program": "dft", "energy_above_hull_meV_per_atom": 99}, "notes_on_the_results": {"notes": ["By their coarse meshes of k-points, the list's energies can be several meV off.", "The magnetic order is undecided, since the lowest states are too close to rank with confidence. The values are for one of them. Spins are opposed in all of the Ti–Ti pairs at 3.75 Å and in all at 3.78 Å. The spins form alternating (001) layers, 3.8 Å apart. Only some starts reach its moments, and DFT often gives such a metal moments that the real one lacks, so this one's may not be real.", "This is the lowest state found from 18 collinear starts. The list's distances and energies, per Ti, are from rougher runs with fewer k-points, on the structure relaxed from parallel spins. With the full k-points, and relaxed only where that promised a gain, this state lies 0.7 meV per Ti below the state without moments. Relaxing this order promised next to no gain, so its structure is the one to which the parallel start relaxed."]}}